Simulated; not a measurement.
{"formula": "YbO(OH)", "space_group": "P2_1/m", "property": "magnetic ground state among collinear orders", "method": {"name": "r²SCAN", "program": "dft", "known_error": "On compounds of Ce, Yb and the actinides in our tests, it told rightly whether a magnet has a net moment or is an antiferromagnet in 29 of 41, and gave moments to 30 of 43 that have no magnetic order."}, "notes": ["The moments are spins alone, and a site's is that within a sphere whose radius is about 0.4 of its atom's shortest bond.", "A label such as O1 counts that element's sites, in the structure's order.", "The values with spin–orbit coupling rest on a further run, with no atom moved and the spins started along c. All the others leave it out.", "r²SCAN binds trivalent Yb too weakly, by about 0.6 eV for each Yb atom beyond its usual error, and divalent YbCl₂ by 0.4, in our tests against measurement. It also puts Yb's filled 4f levels too high, which narrows the gap of a compound of divalent Yb or closes it.", "Beside the open 4f shell of trivalent Ce, Eu or Yb, the gap in r²SCAN usually opens at the 4f levels, and was 4 to 8 times too narrow in our tests on five oxides.", "With spin–orbit coupling a gap in r²SCAN is usually too narrow, so it needn't be nearer the real one than the gap without."], "caution": "Some of these results are doubtful; see the notes after them.", "structure": {"cell": {"a": 4.26, "b": 3.563, "c": 5.839, "beta": 109.07}, "sites": [["Yb", "2e", 0.1696, 0.25, 0.3116], ["O", "2e", 0.7335, 0.25, 0.4453], ["O", "2e", 0.7512, 0.25, 0.9365], ["H", "2e", 0.5186, 0.25, 0.9188]], "relaxed_in": "r²SCAN", "starting_structure": "a calculated one from the Materials Project"}, "values": {"magnetic_order": "antiferromagnetic", "kind_of_order_is_decided_in_this_method": false, "net_moment_μB_per_formula_unit": 0.0, "site_moments_μB": {"Yb": [0.93, -0.93], "O1": [0.05, -0.05]}, "with_spin_orbit": {"sizes_of_spin_moments_μB": {"Yb": 0.86}}, "without_it_on_the_same_k_points": {"sizes_of_spin_moments_μB": {"Yb": 0.93}}, "list_of_orders": [{"order": "the ground state's order (spins opposed in none of the Yb–Yb pairs at 3.45 Å, all at 3.88 Å, none at 4.26 Å and all at 5.84 Å)", "energy_meV_per_magnetic_atom": -0.6}, {"order": "parallel spins", "energy_meV_per_magnetic_atom": 0}, {"order": "spins opposed in all of the Yb–Yb pairs at 3.45 Å, all at 3.88 Å, all at 4.26 Å and all at 5.84 Å", "energy_meV_per_magnetic_atom": 0.5}, {"order": "spins opposed in half of the Yb–Yb pairs at 3.45 Å, half at 3.88 Å, none at 4.26 Å and all at 5.84 Å", "energy_meV_per_magnetic_atom": 1.1}]}, "ground_state": {"method": "r²SCAN", "program": "dft", "energy_above_hull_meV_per_atom": 0}, "notes_on_the_results": {"notes": ["By their coarse meshes of k-points, the list's energies can be several meV off.", "Learned potentials relaxed some other structures of this formula and put them higher, and DFT didn't calculate them, so one may still be lower.", "The magnetic order is undecided, since the lowest states are too close to rank with confidence. One of them has a net moment of 1.0 μB per formula unit, and the values are for another. Spins are parallel out to 3.56 Å, and opposed in all of the Yb–Yb pairs at 3.88 Å and in none at 4.26 Å. The spins form (001) layers 2.1 to 3.4 Å apart, two up and two down. The pairs that O bridges at over 140° are Yb–O–Yb at 4.26 Å (142°), all parallel.", "This is the lowest state found from 13 collinear starts. The list's distances and energies, per Yb, are from rougher runs with fewer k-points, on the structure relaxed from parallel spins. With the full k-points, and relaxed only where that promised a gain, this state lies 0.5 meV per Yb below parallel spins. Relaxing this order promised next to no gain, so its structure is the one to which the parallel start relaxed. In the rougher runs, an opposed order at +0.5 meV per Yb has a gap in r²SCAN that is 0.19 eV wider than parallel spins'. The list leaves out further states, from +1.2 up."]}}